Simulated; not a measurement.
{"formula": "Ce2AuP3", "space_group": "Pnma", "property": "a calculation that gave no result", "of": {"calculation": "the analysis of the Fermi level"}, "method": {"name": "the analysis of the Fermi level, for the crystal as relaxed in r²SCAN", "program": "dft"}, "notes": ["The remaining notes are on the crystal's structure and ground state.", "r²SCAN leaves the 4f electron of trivalent Ce at the Fermi level, which can make an insulator a metal. A partly filled 4f shell has several states in r²SCAN, and a calculation can end in one that is up to 0.1 eV per atom above the lowest.", "r²SCAN can give a metal moments that are too large, or that the real one lacks, and can choose the wrong order."], "caution": "The crystal's structure or ground state is in some doubt; see the notes after the results.", "structure": {"cell": {"a": 7.714, "b": 4.215, "c": 16.162}, "sites": [["Ce", "4c", 0.099, 0.25, 0.2048], ["Ce", "4c", 0.2381, 0.25, 0.4764], ["Au", "4c", 0.0078, 0.25, 0.6489], ["P", "4c", 0.0307, 0.25, 0.9063], ["P", "4c", 0.201, 0.25, 0.7984], ["P", "4c", 0.3853, 0.25, 0.0885]], "relaxed_in": "r²SCAN", "starting_structure": "a measured one from the Crystallography Open Database"}, "ground_state": {"method": "r²SCAN", "program": "dft", "energy_above_hull_meV_per_atom": 0, "magnetic_order": "ferromagnetic", "kind_of_order_is_decided_in_this_method": false}, "notes_on_the_results": {"notes": ["The DFT code has no result, since this run didn't finish.", "The remaining notes are on the crystal's structure and ground state.", "The magnetic order is undecided, since the lowest states are too close to rank with confidence."]}, "run_times": {"this_calculation": ["r²SCAN single point with density of states, with its SCF unconverged, 2 runs (48 atoms, 75 k-points, 324-point k-mesh for the density of states, spin-polarised): 55 to 82 min each on 16 vCPUs (AMD EPYC).", "r²SCAN single point with density of states, out of memory (48 atoms, 75 k-points, 324-point k-mesh for the density of states, spin-polarised): 3 s on 32 vCPUs (AMD EPYC).", "Together these used 36 vCPU-hours."]}}